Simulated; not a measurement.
{"material": "amorphous Ge₁₀Te₆₃Se₂₇", "family": "selector and phase-change alloys", "design": {"base": "Te", "second": "Ge", "second_percent": 10, "third": "Se", "third_percent": 27, "fourth": null, "fourth_percent": 0}, "nominal_atomic_percent": {"Ge": 10.0, "Se": 27.0, "Te": 63.0}, "method": "One cell of this glass, which learned potentials quenched from the melt and DFT then relaxed. One cell's values scatter about the glass's. The melts were cooled under a load, which was chosen to bring six trial glasses near their measured densities. So fast a quench leaves more disorder than a real glass has, and the composition may really crystallise or unmix. The cells were relaxed in r²SCAN+rVV10 at one k-point, without spin, first by VASP and then more tightly by our DFT code, which moved this cell's atoms by up to 0.12 Å. The density, the neighbours, the spectrum and HSE06's levels are our DFT code's, of the cells as it left them. The moduli, the formation energy and any dielectric constant are VASP's, of the cells as VASP had left them. A cell counts as relaxed if no force is over 0.15 eV/Å. A learned potential proposes how the ions follow a strain or a field, and directions in which it slides are pinned. That can leave one cell's modulus a fifth too high. The moduli are Voigt's averages, an upper bound. Neighbours are counted within 0.4 Å of the sum of their covalent radii but not across four-membered rings, and their means are over the atoms. The mean bond length averages each kind of bond's median. The formation energy is from the elements' crystals and molecules, whose runs had their own cutoff and k-meshes, with no correction. The electrons' responses are plain r²SCAN's. The spectrum is our DFT code's, of independent electrons on a 2×2×2 mesh, with the empty bands raised by HSE06's shift. Tauc's line is fitted where α is 100,000 to 400,000 per cm. The index is at 1550 nm, from that spectrum alone. The index leaves out the defects' absorption, below the Tauc gap or under 0.25 eV in r²SCAN. From that cut up to the foot of the range of Tauc's fit, or to 0.2 eV above the cut if that is higher, ε₂ is capped by a curve of Tauc's form, (1 − cut/E)², which is scaled to meet the spectrum there, so that ε₂ falls to zero with no step. That shape is a choice. The cut, and the share of ε₂ that the cap keeps, are the whole glass's. A nearly gapless cell's index can be a fifth from the others'. In plain r²SCAN this cell's gap is 0.33 eV at Γ, but 0.17 eV on the spectrum's mesh, so a gap at Γ overstates its band gap.", "check_against_measurements": {"summary": "Against measurements on chalcogenide films and glasses, this method's mean error, and its root-mean-square error in a change, were: density 3% low and 4% (32 cases, and 1 with no value); Young's modulus 14% low and 20% (32 cases); index 7% high and 11% (18 cases); dielectric constant κ 4% high and 24% (8 cases, and 2 with no value); Tauc gap 22% low and 29% (27 cases). Over amorphous materials of all sorts, they were 1% high and 2% for 50 bond lengths, and 1% high and 13% for 53 coordination numbers. Between like materials the Tauc gap did no better than predicting no change. There were too few cases to judge dielectric constant κ. No formation energy or thermal conductivity was compared. The check didn't have the cap on the spectrum, or our DFT code's relaxation, spectra and levels, so the errors with those are untested.", "properties": {"density": {"bar": "met", "least_change_taken_as_resolved": "10%"}, "Young's modulus": {"bar": "missed, with an error in a change of 20%, against a bar of 13% and 44% for predicting no change", "least_change_taken_as_resolved": "22%"}, "refractive index": {"bar": "missed, with an error in a change of 11%, against a bar of 3.5% and 22% for predicting no change", "least_change_taken_as_resolved": "13%"}, "mean bond length": {"bar": "missed, with an error in a change of 2.7% among films, against a bar of 2% and 22% for predicting no change", "least_change_taken_as_resolved": "4%"}, "mean coordination number": {"bar": "missed, with an error in a change of 13% (15% among films), against a bar of 10% and 69% for predicting no change", "least_change_taken_as_resolved": "17%"}}, "failed": {"Tauc gap, between like materials": "an error in a change of 29%, against a bar of 9% and 24% for predicting no change"}}, "atoms_in_the_cell": {"Ge": 10, "Se": 27, "Te": 63}, "density_g_per_cm3": 5.305, "youngs_modulus_gpa": null, "mean_coordination": 2.3, "mean_bond_length_angstrom": 2.64, "formation_energy_ev_per_atom": 0.026, "refractive_index": 4.026, "tauc_gap_ev": 0.669, "bulk_modulus_gpa": null, "shear_modulus_gpa": null, "hse06_gap_between_levels_at_gamma_ev": 0.49, "failures": ["It gave no response to a field. As VASP had left it, its ε∞ was very uneven or far too large, as a level in the gap can make it, and is left out."], "structure_from_the_learned_potential": {"cubic_cell_side_angstrom": 15.093, "positions_angstrom": {"Ge": [[7.879, 9.498, 1.561], [13.3, 12.793, 14.835], [14.509, 6.089, 8.355], [9.554, 1.741, 0.468], [10.229, 13.311, 14.807], [7.59, 10.874, 13.867], [7.07, 3.148, 13.32], [10.586, 4.317, 1.865], [8.345, 5.854, 11.568], [4.1, 10.006, 13.171]], "Se": [[6.151, 10.468, 12.019], [9.401, 10.245, 3.216], [2.537, 9.253, 11.571], [14.437, 11.154, 13.56], [9.036, 14.656, 1.313], [10.713, 6.142, 0.283], [11.979, 14.491, 13.764], [3.916, 12.384, 4.619], [8.376, 3.393, 1.709], [8.919, 12.607, 12.952], [9.162, 7.997, 11.278], [11.797, 2.445, 0.923], [6.698, 7.614, 2.331], [12.842, 7.326, 7.102], [13.42, 12.505, 4.472], [6.59, 11.424, 0.869], [8.83, 8.959, 14.537], [15.01, 7.355, 10.396], [12.812, 7.047, 0.698], [11.498, 11.633, 0.814], [5.227, 2.351, 14.512], [11.123, 4.939, 4.065], [12.292, 3.14, 7.445], [4.84, 8.22, 14.571], [9.094, 1.846, 13.253], [10.102, 4.248, 11.069], [7.604, 5.428, 13.783]], "Te": [[3.318, 5.123, 3.053], [14.299, 4.041, 3.422], [5.101, 6.443, 5.685], [5.18, 10.199, 7.204], [1.998, 12.003, 8.338], [13.089, 6.426, 11.804], [1.256, 3.989, 1.593], [10.221, 5.185, 8.727], [6.177, 2.75, 10.908], [11.252, 13.767, 3.977], [11.295, 7.707, 9.285], [4.97, 3.639, 7.182], [14.858, 0.003, 11.784], [7.073, 8.631, 8.677], [6.27, 13.297, 9.909], [1.921, 9.078, 7.849], [1.024, 9.738, 5.145], [7.38, 12.332, 4.074], [3.001, 10.255, 2.072], [2.206, 0.708, 7.623], [3.398, 0.338, 11.715], [12.512, 1.193, 3.755], [6.013, 0.402, 8.262], [8.702, 7.933, 6.496], [12.74, 8.573, 2.952], [5.631, 8.905, 4.38], [2.261, 12.948, 11.845], [2.787, 3.19, 8.773], [0.17, 13.979, 0.981], [12.634, 1.562, 11.091], [5.976, 14.701, 12.283], [9.703, 15.076, 6.76], [3.973, 7.168, 10.798], [12.493, 10.546, 11.987], [13.968, 3.492, 9.317], [6.47, 5.295, 9.795], [3.489, 5.392, 12.814], [10.252, 7.553, 3.66], [8.489, 1.489, 8.812], [1.279, 3.817, 12.216], [13.016, 10.277, 5.937], [0.334, 10.812, 2.398], [5.76, 0.627, 1.501], [1.743, 12.933, 5.727], [3.911, 2.643, 4.421], [6.036, 14.83, 4.449], [10.302, 10.933, 6.552], [0.071, 7.083, 4.562], [2.632, 7.851, 0.649], [2.95, 11.989, 14.436], [1.6, 6.161, 6.786], [3.153, 0.943, 2.176], [7.304, 11.983, 6.784], [0.369, 1.087, 14.333], [14.017, 13.213, 8.986], [8.401, 1.284, 4.678], [7.69, 5.466, 5.581], [10.241, 11.338, 9.286], [13.514, 1.021, 6.363], [14.143, 10.507, 9.852], [0.964, 2.031, 5.431], [11.341, 13.886, 9.678], [14.623, 5.253, 13.827]]}}, "structure_relaxed_by_dft": {"cubic_cell_side_angstrom": 15.053, "positions_angstrom": {"Ge": [[7.934, 9.511, 1.561], [13.165, 12.635, 14.848], [14.536, 6.033, 7.892], [9.609, 1.82, 0.496], [10.11, 13.279, 14.766], [7.508, 10.824, 13.821], [7.197, 3.323, 13.284], [10.801, 4.462, 1.686], [8.492, 5.98, 11.386], [4.004, 9.865, 13.335]], "Se": [[6.024, 10.249, 12.062], [9.346, 10.29, 3.248], [2.375, 9.153, 11.791], [14.329, 10.974, 13.597], [9.047, 14.699, 1.384], [11.013, 6.204, 0.006], [11.928, 14.336, 13.685], [3.64, 12.395, 5.101], [8.539, 3.624, 1.611], [8.754, 12.635, 12.907], [9.352, 8.115, 11.128], [11.886, 2.434, 0.911], [6.904, 7.504, 2.325], [12.909, 7.362, 6.812], [13.507, 12.991, 4.861], [6.514, 11.35, 0.868], [8.881, 9.002, 14.485], [0.189, 7.099, 9.972], [13.078, 7.144, 0.522], [11.299, 11.497, 0.778], [5.317, 2.893, 14.617], [11.434, 5.112, 3.829], [12.136, 2.986, 7.342], [4.852, 8.144, 14.766], [9.094, 1.856, 13.244], [10.186, 4.363, 10.783], [7.81, 5.591, 13.618]], "Te": [[3.75, 4.97, 3.095], [14.644, 4.21, 2.796], [5.129, 6.174, 5.691], [5.132, 10.081, 7.178], [2.173, 11.492, 8.912], [13.27, 6.244, 11.338], [1.892, 3.76, 1.217], [10.126, 5.355, 8.45], [6.216, 2.811, 10.924], [11.504, 13.861, 3.408], [11.383, 7.793, 8.987], [4.847, 3.423, 6.951], [14.784, 0.35, 12.075], [7.098, 8.562, 8.504], [5.985, 13.111, 10.208], [2.355, 9.006, 7.73], [0.627, 9.873, 4.8], [7.109, 12.504, 3.887], [3.36, 9.8, 3.219], [2.161, 0.778, 7.958], [3.357, 0.395, 12.288], [12.499, 1.341, 3.887], [5.856, 0.158, 8.444], [8.704, 7.845, 6.255], [12.743, 8.818, 2.575], [5.927, 8.783, 4.372], [2.076, 13.002, 12.367], [2.753, 3.517, 8.822], [0.049, 13.648, 1.21], [12.612, 1.738, 11.146], [5.912, 14.52, 12.568], [9.427, 0.314, 6.356], [3.981, 7.223, 10.884], [12.337, 10.117, 12.257], [13.845, 3.622, 9.094], [6.438, 5.347, 9.773], [3.526, 5.465, 12.896], [10.329, 7.62, 3.461], [8.304, 1.426, 8.66], [1.576, 3.705, 12.008], [13.021, 10.557, 5.577], [0.377, 10.52, 2.096], [5.617, 1.167, 1.592], [1.674, 12.96, 6.589], [3.628, 2.497, 4.614], [5.609, 14.814, 4.46], [9.889, 11.026, 6.703], [0.144, 6.759, 3.962], [2.957, 7.648, 1.351], [3.017, 11.875, 14.675], [1.482, 5.756, 6.217], [2.873, 1.023, 1.184], [7.365, 12.195, 6.622], [14.897, 1.101, 14.816], [13.864, 13.01, 9.404], [7.854, 1.49, 4.431], [7.734, 5.29, 5.53], [9.852, 11.542, 9.418], [13.185, 0.67, 6.6], [13.625, 10.293, 9.855], [0.715, 1.562, 5.733], [11.18, 13.93, 9.567], [14.473, 4.734, 13.375]]}}, "structure_as_vasp_had_left_it": {"cubic_cell_side_angstrom": 15.061, "positions_angstrom": {"Ge": [[7.942, 9.506, 1.567], [13.176, 12.622, 14.858], [14.551, 6.053, 7.918], [9.619, 1.808, 0.49], [10.118, 13.271, 14.773], [7.514, 10.813, 13.827], [7.202, 3.315, 13.287], [10.804, 4.451, 1.695], [8.491, 5.978, 11.388], [4.004, 9.854, 13.352]], "Se": [[6.023, 10.233, 12.072], [9.36, 10.289, 3.255], [2.361, 9.154, 11.815], [14.338, 10.954, 13.608], [9.051, 14.695, 1.382], [11.023, 6.201, 0.019], [11.941, 14.32, 13.682], [3.642, 12.435, 5.018], [8.54, 3.608, 1.611], [8.762, 12.625, 12.911], [9.336, 8.122, 11.124], [11.899, 2.432, 0.903], [6.905, 7.506, 2.34], [12.921, 7.38, 6.829], [13.475, 13.003, 4.888], [6.519, 11.344, 0.869], [8.888, 8.99, 14.496], [0.17, 7.121, 10.011], [13.092, 7.13, 0.532], [11.306, 11.488, 0.782], [5.305, 2.87, 14.596], [11.411, 5.095, 3.853], [12.141, 3.007, 7.343], [4.845, 8.126, 14.786], [9.101, 1.846, 13.244], [10.193, 4.366, 10.785], [7.811, 5.586, 13.624]], "Te": [[3.732, 4.987, 3.101], [14.618, 4.219, 2.867], [5.126, 6.184, 5.702], [5.125, 10.098, 7.184], [2.188, 11.596, 8.86], [13.252, 6.246, 11.355], [1.843, 3.773, 1.247], [10.134, 5.368, 8.452], [6.229, 2.801, 10.919], [11.48, 13.869, 3.421], [11.388, 7.811, 9.0], [4.854, 3.436, 6.969], [14.798, 0.304, 12.085], [7.092, 8.58, 8.517], [6.006, 13.1, 10.208], [2.308, 9.065, 7.741], [0.635, 9.904, 4.81], [7.118, 12.51, 3.879], [3.358, 9.824, 3.215], [2.181, 0.781, 7.936], [3.358, 0.374, 12.27], [12.524, 1.335, 3.866], [5.872, 0.147, 8.449], [8.707, 7.851, 6.261], [12.759, 8.805, 2.594], [5.924, 8.797, 4.38], [2.074, 12.982, 12.374], [2.749, 3.511, 8.843], [0.046, 13.624, 1.231], [12.641, 1.722, 11.146], [5.915, 14.514, 12.57], [9.454, 0.285, 6.363], [3.955, 7.228, 10.89], [12.354, 10.148, 12.225], [13.863, 3.624, 9.09], [6.435, 5.346, 9.773], [3.516, 5.456, 12.896], [10.323, 7.616, 3.475], [8.33, 1.408, 8.669], [1.565, 3.687, 12.017], [13.02, 10.553, 5.589], [0.353, 10.519, 2.09], [5.603, 1.186, 1.591], [1.679, 13.017, 6.508], [3.65, 2.504, 4.623], [5.626, 14.829, 4.458], [9.887, 11.012, 6.698], [0.127, 6.793, 3.999], [2.938, 7.643, 1.359], [3.035, 11.877, 14.69], [1.513, 5.827, 6.255], [2.847, 1.043, 1.167], [7.363, 12.201, 6.619], [14.909, 1.08, 14.836], [13.918, 13.034, 9.371], [7.888, 1.482, 4.436], [7.731, 5.287, 5.536], [9.884, 11.56, 9.413], [13.209, 0.703, 6.596], [13.681, 10.311, 9.843], [0.734, 1.62, 5.724], [11.225, 13.951, 9.548], [14.461, 4.722, 13.383]]}}, "notes_on_the_results": {"why_null": "Values of youngs_modulus_gpa, bulk_modulus_gpa and shear_modulus_gpa that aren't known to be sound are left out."}, "run_times": ["melt and quench on a learned NEP in LAMMPS, and an anneal on PET-MAD-S 1.6, 6 runs (100 atoms): 1,258 to 1,329 s each on 4 vCPUs (AMD EPYC).", "r²SCAN+rVV10 relaxation in our DFT code, 6 runs (100 atoms): 87 to 472 s each on 8 vCPUs (AMD EPYC, Intel Xeon).", "r²SCAN optical spectrum and HSE06 levels in our DFT code, 6 runs (100 atoms): 131 to 181 s each on 16 vCPUs (AMD EPYC)."]}